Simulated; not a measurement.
{"formula": "Al6(BO3)5F3", "space_group": "P6_3/m", "property": "effective masses", "method": {"name": "r²SCAN without spin–orbit coupling or phonons, as the bare bands' conductivity masses, averaged over each edge's carriers at 300 K", "program": "The DFT code and BoltzTraP2 26.3.1", "known_error": "We have no test on bands as narrow as its holes', whose masses depend strongly on the functional, and whose real carriers often hop as small polarons, while in our tests the electrons' masses of 12 semiconductors were 8% off HSE06's."}, "notes": ["A carrier's mass is the harmonic mean over directions.", "The distance to the next band is the least at one k-point, among the states within 0.1 eV of the edge.", "The remaining notes are on the crystal's structure and ground state.", "The gap in r²SCAN is typically 20 to 30% too narrow, by our tests."], "structure": {"cell": {"a": 8.558, "c": 8.172}, "sites": [["Al", "12i", 0.0152, 0.3525, 0.0753], ["B", "4f", "1/3", "2/3", 0.5543], ["B", "6h", 0.2335, 0.231, 0.25], ["O", "6h", 0.3029, 0.1167, 0.25], ["O", "12i", 0.0884, 0.8035, 0.1017], ["O", "12i", 0.1501, 0.561, 0.5545], ["F", "6h", 0.1128, 0.5001, 0.25]], "relaxed_in": "r²SCAN", "starting_structure": "a measured one from the Crystallography Open Database"}, "values": {"electron_mass_mₑ": 0.63, "electron_masses_by_direction_mₑ": {"in the ab plane": 0.61, "along c": 0.66}, "electron_density_of_states_mass_mₑ": 0.61, "effective_density_of_conduction_states_at_300_K_per_cm3": 1.2e+19, "conduction_bottom_at": "Γ", "distance_to_the_next_conduction_band_eV": 0.57, "hole_mass_mₑ": 6.7, "hole_masses_by_direction_mₑ": {"in the ab plane": 19, "along c": 2.9}, "hole_density_of_states_mass_mₑ": 9.6, "effective_density_of_valence_states_at_300_K_per_cm3": 7.4e+20, "valence_top_at": "M", "distance_to_the_next_valence_band_eV": 0.0}, "ground_state": {"method": "r²SCAN", "program": "dft", "energy_above_hull_meV_per_atom": 0, "magnetic_order": "none"}, "run_times": {"this_property": ["r²SCAN single point with band energies, 5 runs (58 atoms, 3×3×3 k-mesh): from 9 s (bands at 15 k-points) to 49 s (bands at 320 k-points) on 16 vCPUs (AMD EPYC), summing to 2.6 min.", "BoltzTraP2, band interpolation and Boltzmann transport (58 atoms, 11 bands, 141 irreducible k-points): 6 s on 4 vCPUs (Intel Xeon).", "Together these used 43 vCPU-minutes."]}}